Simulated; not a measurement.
{"formula": "Ca4MnFe3O10", "space_group": "P2_1/c", "property": "band gap", "method": {"name": "HSE06, without phonons or spin–orbit coupling", "program": "dft", "known_error": "In our tests on 44 magnetic insulators of 3d metals, HSE06 missed the measured gap, mostly an edge of absorption, by 0.7 eV on average, and was usually too wide."}, "notes": ["Excitations within a partly filled d shell can absorb light far below this gap.", "Coordinates of k are in the reciprocal axes of the conventional cell.", "The remaining notes are on the crystal's structure and ground state.", "r²SCAN+U can choose the wrong magnetic order, or give one to a crystal that really has none."], "values": {"band_gap_eV": 2.65, "gap_type": "indirect", "valence_top_at": "zone-boundary point k = (0, 0.5, 0)", "conduction_bottom_at": "Γ", "least_direct_gap_eV": 2.83, "least_direct_gap_at": "Γ", "sizes_of_the_largest_moments_within_atomic_spheres_μB": {"Fe": 3.98, "Mn": 3.2, "O": 0.17}}, "structure": {"cell": {"a": 5.524, "b": 5.382, "c": 15.967, "beta": 110.1}, "sites": [["Ca", "4e", 0.0879, 0.0291, 0.6098], ["Ca", "4e", 0.3716, 0.0255, 0.8905], ["Mn", "2a", 0, 0, 0], ["Fe", "2d", 0.5, 0, 0.5], ["Fe", "4e", 0.3134, 0.553, 0.7523], ["O", "4e", 0.0636, 0.0371, 0.1473], ["O", "4e", 0.2371, 0.7312, 0.0171], ["O", "4e", 0.2843, 0.2221, 0.0167], ["O", "4e", 0.297, 0.0251, 0.3639], ["O", "4e", 0.3734, 0.5966, 0.2496]], "relaxed_in": "r²SCAN+U (U = 1.7 eV on Mn and 2.5 eV on Fe)", "starting_structure": "a calculated one from the Materials Project"}, "ground_state": {"method": "r²SCAN+U", "program": "dft", "energy_above_hull_meV_per_atom": 3, "band_gap_eV": 1.36, "magnetic_order": "antiferromagnetic"}, "run_times": {"this_property": ["HSE06 single point with band energies (36 atoms, 18 k-points, bands at 8 k-points, spin-polarised): 1.9 min on 16 vCPUs (AMD EPYC)."]}}